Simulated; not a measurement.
{"step": "Cu(hfac)* → Cu* + hfac*", "abbreviations": {"hfac": "hexafluoroacetylacetonate, C5HO2F6"}, "face": "η₂-CuAl(001)", "about": "Part of a network of reactions for the thermal atomic layer deposition of CuAl on itself. The slab was cut from the crystal at rev-vdW-DF2's lattice (a = 12.064, b = 4.085, c = 6.914 Å), and is 11.3 Å thick, with its lowest 70% of atoms held and Al and Cu outermost. That cell is monoclinic, with β = 124.9°. In rev-vdW-DF2 it had the lowest surface energy of 43 endings of 6 low-index faces that aren't polar, each in its smallest cell, at chemical potentials midway between those of the film's equilibria with its two neighbouring solids. In rev-vdW-DF2's tests of this slab with Cl, CO and an adatom, a finer k-mesh than the energies' moved an energy of adsorption by up to 0.02 eV (1.6%), a wider cell (where the site was the same) by 0.01 eV (1.1%), and more held layers by 0.05 eV (3.6%), where the percentages are of those energies' mean size. The film is taken to be this form of the crystal, though it may grow in another, or be amorphous.", "method": "Plane-wave PAW DFT in our DFT code. rev-vdW-DF2 made the structures and vibrations, from starts that learned potentials proposed, and r²SCAN+rVV10, optB88-vdW and RPBE are single points on those structures. optB88-vdW is close kin to rev-vdW-DF2, so their agreement shows little, and RPBE has no dispersion, so it binds large fragments too weakly. A star marks what is adsorbed. Each fragment is alone in its cell on a clean face, where a film that grows is crowded and rough. Energies are electronic, with no zero-point energy unless they say so. The slab is Al72Cu66, with its lowest 96 atoms held, in a cell of 1.48 nm² by 30 Å, with a dipole correction. Its k-mesh is 2×2 shifted for structures and 3×3 shifted for energies, which are extrapolated from a Gaussian smearing of 0.2 eV. Each energy had a search for lower electronic states. rev-vdW-DF2's also tested for a magnet, and the other methods have spin only where it found one. Wavenumbers are with the slab held still, so by the reduced mass the stretch of a bond to one of its atoms is too low, by up to about half where that atom is much the lighter. Reactants and products are each at their lowest found, and apart, from runs that aren't among those timed here. Atoms count as bonded within 1.22 times the sum of their covalent radii plus 0.1 Å, and hollows of different stacking aren't told apart.", "search": "The learned potential PET-MAD began 32 scans, and refined the lowest, which it also tried at 24 other places. Another learned potential climbed from 32 copies of the lowest tops. DFT tried 3 of the lowest paths, and a lower one may exist. Moves between sites and conformers are taken to be faster than the step. One calculator jumped between all these structures, which is the likely cause of any warning on its trajectory's energy.", "known_errors": ["Against 15 barriers of small molecules on Ru, Rh, Ir and NiAl, derived from measurements (three are those of functionals that match molecular beams, one of them RPBE), the mean absolute error was 0.41 eV (46% of the mean size) in rev-vdW-DF2, 0.50 (55%) in r²SCAN+rVV10, 0.35 (39%) in optB88-vdW and 0.16 (18%) in RPBE. On average rev-vdW-DF2 put the 7 from the gas 0.56 eV (77%) too low, the 5 splittings on the surface 0.29 eV (31%) too low and the 3 recombinations 0.28 eV (22%) too high. In rev-vdW-DF2, 29 differences between them of over 0.2 eV (0.87 on average) were 58% off, and 86% had the right sign. So rev-vdW-DF2 missed our pass mark (0.2 eV and 25%, with differences under 50% off and 85% right in sign). RPBE met it. Trends between faces are barely tested. No measured case had a halogen, a precursor or a large ligand, or was on Mo or a silicide.", "In all 26 whole reactions that were checked against tabulated enthalpies (of metal halides, carbonyls and RuO₄), all four methods put the way from the gaseous precursor to the film too far uphill, by a mean 1.6 to 1.9 eV a molecule (47% to 57% of the mean size). Their spread doesn't show this error, and how it's shared among the steps is unknown.", "A random 162 steps were searched again on PET-MAD alone, about three times as hard and from another seed. In rev-vdW-DF2 its top was over 0.1 eV lower (about 14% of a typical barrier) in 24, and that much higher in 11. Only 10 of the lower ones were converged saddles that lead to the products, and those were at most 0.5 eV lower.", "As a test of the program alone, VASP made r²SCAN+rVV10 single points on the same structures for 1099 steps of smaller fragments without spin. Its barriers differed from our DFT code's by a mean 0.004 eV (0.6% of their mean size), and by at most 0.03."], "outcome": "The top is a saddle that was converged on DFT's forces, with a negative curvature along its mode. DFT relaxations from its two sides gave the structures before and after it. Those could stop at 0.05 eV/Å, so either may be a shelf and no true minimum.", "top_above_the_reactants_eV": {"rev-vdW-DF2": 0.83, "r²SCAN+rVV10": 1.15, "optB88-vdW": 0.77, "RPBE": 0.69, "range": "0.46 eV, 53% of their mean size (0.38 eV without RPBE)"}, "reaction_energy_eV": {"rev-vdW-DF2": 0.12, "r²SCAN+rVV10": 0.44, "optB88-vdW": 0.05, "RPBE": 0.01, "range": "0.43 eV, 277% of their mean size (0.39 eV without RPBE)", "signs": "too near zero to tell"}, "rates": {"about": "By transition-state theory, at kT/h over the highest in free energy of the top and the two sides, with no tunnelling, diffusion or count of equivalent paths. Where two fragments meet, a constant is per site, and is to be multiplied by both coverages. The adsorbate's atoms vibrate harmonically on a rigid slab, with imaginary modes and those under 50 cm⁻¹ raised to that, which understates the entropy of what is loosely bound.", "°C": [200, 300, 400], "forward": {"rev-vdW-DF2_zero_point_change_to_the_top_eV": -0.02, "rev-vdW-DF2_prefactor_over_the_top_at_300_°C_per_s": "5.1e+12", "log10_rate_constant_per_s": {"rev-vdW-DF2": [4.0, 5.5, 6.6], "r²SCAN+rVV10": [0.6, 2.8, 4.3], "optB88-vdW": [4.7, 6.1, 7.1], "RPBE": [5.6, 6.8, 7.7], "range": [5.0, 4.0, 3.4], "range_without_RPBE": [4.1, 3.3, 2.8]}}, "backward": {"rev-vdW-DF2_zero_point_change_to_the_top_eV": -0.01, "rev-vdW-DF2_prefactor_over_the_top_at_300_°C_per_s": "3.5e+12", "log10_rate_constant_per_s": {"rev-vdW-DF2": [5.1, 6.4, 7.3], "r²SCAN+rVV10": [5.1, 6.4, 7.3], "optB88-vdW": [5.0, 6.3, 7.3], "RPBE": [5.4, 6.7, 7.6], "range": [0.4, 0.4, 0.3], "range_without_RPBE": [0.1, 0.1, 0.0]}}}, "in_rev-vdW-DF2": {"apart": {"Cu(hfac)*": "Cu to 3 Al and 2 Cu; O to 1 Al (×2); C to 1 Al", "Cu*": "Cu to 3 Al and 2 Cu", "hfac*": "O to 1 Al (×2); C to 1 Al"}, "along_the_path": {"before": {"eV_against_the_top_on_the_structures_mesh": -0.81, "parting_Cu1–O2_Å": 2.05, "bonded": "Cu to 3 Al and 2 Cu; O to 1 Al (×2); C to 1 Al"}, "top": {"eV_against_the_top_on_the_structures_mesh": 0.0, "parting_Cu1–O2_Å": 3.54, "bonded": "Cu to 1 Al and 1 Cu; O to 1 Al (×2); C to 1 Al"}, "after": {"eV_against_the_top_on_the_structures_mesh": -0.24, "parting_Cu1–O2_Å": 4.68, "bonded": "Cu to 2 Al and 2 Cu; O to 1 Al (×2); C to 1 Al"}}, "at_the_top": {"bonds_to_the_slab_Å": {"Cu1–Cu(s)": [2.32], "Cu1–Al(s)": [2.39], "O2–Al(s)": [1.78], "C6–Al(s)": [2.13], "O7–Al(s)": [1.75]}, "own_bonds_Å": {"O2–C3": 1.35, "C3–C4": 1.36, "C4–C6": 1.49, "C6–O7": 1.41, "C6–C8": 1.52, "C8–F9": 1.41, "C8–F10": 1.35, "C8–F11": 1.36, "C3–C12": 1.52, "C12–F13": 1.38, "C12–F14": 1.36, "C12–F15": 1.35}, "bader_charge_e": -2.72, "bader_charges_e": {"Cu1": -0.27, "O2": -1.34, "C3": 0.6, "C4": -0.04, "C6": 0.08, "O7": -1.31, "C8": 1.65, "F9": -0.68, "F10": -0.62, "F11": -0.64, "C12": 1.7, "F13": -0.65, "F14": -0.62, "F15": -0.64}, "work_function_eV": {"clean": 4.1, "with_it": 4.85}, "d_band_centre_of_the_bonded_atoms_when_clean_eV": -3.42, "largest_move_of_a_slab_atom_Å": 0.5, "wavenumbers_cm-1": "47i 29 36 41 61 64 78 98 100 149 158 172 209 229 260 295 298 338 357 376 470 483 498 508 547 599 614 661 680 719 777 830 877 920 992 1015 1053 1090 1106 1137 1171 1238 1337 1594 3099", "structure_Å": "Cu1 0.00 0.00 1.94; O2 -3.54 -0.03 1.91; C3 -4.44 0.63 2.67; C4 -4.69 1.96 2.73; H5 -5.49 2.26 3.40; C6 -3.97 3.06 2.03; O7 -2.62 2.75 1.77; C8 -4.00 4.30 2.92; F9 -3.41 5.41 2.30; F10 -3.34 4.17 4.08; F11 -5.27 4.68 3.21; C12 -5.17 -0.31 3.62; F13 -5.82 -1.32 2.94; F14 -4.31 -0.92 4.46; F15 -6.11 0.31 4.37; Cu(s) 0.29 1.10 -0.08; Al(s) -0.43 -1.40 0.05; Al(s) -3.86 -0.37 0.19; Al(s) -5.06 3.40 0.23; Al(s) -1.82 2.49 0.24"}}, "notes": ["Whatever has over nine atoms other than H is in a wider cell than the rest. Each energy is taken against its own cell's clean slab."], "run_times": ["a search for a fragment's poses with the learned potential PET-MAD (153 atoms): 1,707 s on 16 vCPUs (Intel Xeon).", "a search for a step's saddles with the learned potential PET-MAD (153 atoms): 1,970 s on 16 vCPUs (AMD EPYC).", "rev-vdW-DF2 search for a saddle and its ends in our DFT code, with the learned potential PET-MAD choosing the steps, 2 runs (153 atoms): 2,296 to 3,937 s each on 16 vCPUs (AMD EPYC, Intel Xeon).", "rev-vdW-DF2 relaxation of a slab in our DFT code (138 atoms): 83 s on 16 vCPUs (AMD EPYC).", "rev-vdW-DF2 single point on a slab in our DFT code, with a search for lower electronic states, 2 runs (138 atoms): 58 to 892 s each on 16 vCPUs (AMD EPYC, Intel Xeon).", "r²SCAN+rVV10 single point on a slab in our DFT code, with a search for lower electronic states, 2 runs (138 to 153 atoms): 311 to 798 s each on 16 vCPUs (AMD EPYC, Intel Xeon).", "optB88-vdW single point on a slab in our DFT code, with a search for lower electronic states, 2 runs (138 to 153 atoms): 122 to 238 s each on 16 vCPUs (AMD EPYC, Intel Xeon).", "RPBE single point on a slab in our DFT code, with a search for lower electronic states, 2 runs (138 to 153 atoms): 128 to 166 s each on 16 vCPUs (Intel Xeon).", "searches for saddles and their ends with a learned potential, and not DFT (153 atoms): 41 s on one shared H100.", "rev-vdW-DF2 single point on a slab in our DFT code, with a search for lower electronic states (153 atoms): 491 s on 32 vCPUs (Intel Xeon).", "a run of our DFT code that needed more memory (153 atoms): 545 s on 16 vCPUs (Intel Xeon).", "rev-vdW-DF2 force constants of an adsorbate by finite differences in our DFT code (153 atoms): 1,066 s on 32 vCPUs (AMD EPYC).", "rev-vdW-DF2 force constants of an adsorbate by finite differences in our DFT code, 2 runs (153 atoms): 3,053 to 3,938 s each on 16 vCPUs (Intel Xeon)."]}